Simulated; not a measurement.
{"formula": "BeCl2", "space_group": "I4_1/acd", "property": "band gap", "method": {"name": "HSE06, without phonons or spin–orbit coupling, but for the values that name the coupling", "program": "dft"}, "values": {"band_gap_eV": 7.82, "gap_type": "direct", "valence_top_at": "Γ", "conduction_bottom_at": "Γ", "least_direct_gap_eV": 7.82, "band_gap_with_spin_orbit_eV": 7.81}, "structure": {"origin_choice": 2, "cell": {"a": 10.841, "c": 18.035}, "sites": [["Be", "32g", 0.0844, 0.125, 0.311], ["Cl", "16d", 0, 0.25, 0.0061], ["Cl", "16e", 0.1809, 0, 0.25], ["Cl", "32g", 0.0394, 0.0356, 0.8755]], "relaxed_in": "r²SCAN", "starting_structure": "a measured one from the Crystallography Open Database"}, "ground_state": {"method": "r²SCAN", "program": "dft", "energy_above_hull_meV_per_atom": 0, "band_gap_eV": 7.05, "magnetic_order": "none"}, "notes_on_the_results": {"notes": ["The gap with spin–orbit coupling is HSE06's, less the 0.01 eV that the coupling takes from the gap in r²SCAN on this structure."], "on_the_method": {"known_error": "In our tests on 19 halides to which it gave over 6 eV, HSE06 was 2 eV narrower than the measured gap on average."}}, "run_times": {"this_property": ["HSE06 single point with band energies (48 atoms, 9 k-points, bands at 5 k-points): 67 s on 32 vCPUs (AMD EPYC).", "r²SCAN+SOC single point with band energies (48 atoms, 16 k-points, with a search for the band edges over many further k-points): 61 s on 16 vCPUs (AMD EPYC).", "Together these used 52 vCPU-minutes.", "Of these, the runs added for a study of the band edges with spin–orbit coupling (methods run: r²SCAN+SOC) used 16 vCPU-minutes.", "A calculation may also rest on runs that weren't added for it."]}}